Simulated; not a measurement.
{"formula": "Ba2Sr2CaTi5O15", "space_group": "Pm", "property": "spin–orbit splittings at the band edges", "method": {"name": "r²SCAN with spin–orbit coupling", "program": "dft", "known_error": "In our tests on 11 semiconductors with no atom heavier than tellurium, r²SCAN's split-off energies were typically 5% under the measured ones (in Carrier and Wei, arXiv:cond-mat/0403409), while its gaps are usually too narrow, and its spin splittings have had only one test against measurement (Sakano et al., arXiv:1205.3005)."}, "notes": ["The bands, and so the gap, were made self-consistent with spin–orbit coupling, with no atom moved.", "Coordinates of k are in the reciprocal axes of the conventional cell.", "The remaining notes are on the crystal's structure and ground state.", "The gap in r²SCAN is typically 20 to 30% too narrow, by our tests."], "values": {"r²SCAN_gap_without_the_coupling_eV": 2.34, "r²SCAN_gap_with_the_coupling_eV": 2.34, "valence_top_at": "zone-boundary point k = (0.5, 0.5, 0.5)", "conduction_bottom_at": "Γ", "valence_spin_splitting_meV": 0, "valence_spin_splitting_coefficient_α_eV_Å": "under 0.05", "conduction_spin_splitting_meV": 0, "conduction_spin_splitting_coefficient_α_eV_Å": "under 0.05"}, "structure": {"cell": {"a": 8.803, "b": 3.916, "c": 8.921, "beta": 88.94}, "sites": [["Ba", "1a", 0, 0, 0], ["Ba", "1a", 0.2025, 0, 0.3991], ["Sr", "1a", 0.3994, 0, 0.7926], ["Sr", "1a", 0.599, 0, 0.19], ["Ca", "1a", 0.7883, 0, 0.5757], ["Ti", "1b", 0.0929, 0.5, 0.6942], ["Ti", "1b", 0.3037, 0.5, 0.089], ["Ti", "1b", 0.5015, 0.5, 0.4948], ["Ti", "1b", 0.6967, 0.5, 0.8871], ["Ti", "1b", 0.8947, 0.5, 0.2972], ["O", "1a", 0.1094, 0, 0.7061], ["O", "1a", 0.3115, 0, 0.1036], ["O", "1a", 0.517, 0, 0.5089], ["O", "1a", 0.7003, 0, 0.9046], ["O", "1a", 0.8968, 0, 0.3156], ["O", "1b", 0.1037, 0.5, 0.2057], ["O", "1b", 0.212, 0.5, 0.9056], ["O", "1b", 0.3102, 0.5, 0.6056], ["O", "1b", 0.419, 0.5, 0.3048], ["O", "1b", 0.5052, 0.5, 1.0025], ["O", "1b", 0.6074, 0.5, 0.7058], ["O", "1b", 0.7124, 0.5, 0.4205], ["O", "1b", 0.7968, 0.5, 0.1163], ["O", "1b", 0.9047, 0.5, 0.8061], ["O", "1b", 1.0014, 0.5, 0.5123]], "relaxed_in": "r²SCAN", "starting_structure": "a calculated one from the Materials Project"}, "ground_state": {"method": "r²SCAN", "program": "dft", "energy_above_hull_meV_per_atom": 17, "magnetic_order": "none"}, "notes_on_the_results": {"notes": ["Without the coupling, neither edge is a threefold level that lies clear of the other bands, so no split-off energy is given.", "Spins at the valence edge: the band's two branches lie within 1 meV of each other. Near the zone-boundary point k = (0.5, 0.5, 0.5) they have no splitting that is linear in k, or one with a coefficient under 0.05 eV Å. The fit gives about 0.006, which is too small to be resolved here.", "Spins at the conduction edge: the band's two branches lie within 1 meV of each other. Near Γ they have no splitting that is linear in k, or one with a coefficient under 0.05 eV Å. The fit gives about 0.012, which is too small to be resolved here."]}, "run_times": {"this_property": ["r²SCAN+SOC single point with band energies (25 atoms, 36 k-points, with a search for the band edges over many further k-points): 2.0 min on 16 vCPUs (AMD EPYC)."]}}